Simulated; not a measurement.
{"formula": "In6AsO12", "space_group": "R-3", "property": "a calculation that gave no result", "of": {"calculation": "the phonons' Boltzmann equation", "settings": {"functional": "r2SCAN", "temperature": 300, "grain": 100}}, "method": {"name": "the phonons' Boltzmann equation, for the crystal as relaxed in r²SCAN", "program": "dft"}, "notes": ["The remaining notes are on the crystal's structure and ground state.", "r²SCAN can give a metal moments that are too large, or that the real one lacks, and can choose the wrong order."], "caution": "The crystal's structure or ground state is in some doubt; see the notes after the results.", "structure": {"cell": {"a": 9.364, "c": 8.964}, "sites": [["In", "18f", 0.0423, 0.2552, 0.6486], ["As", "3a", 0, 0, 0], ["O", "18f", 0.0256, 0.2237, 0.399], ["O", "18f", 0.0357, 0.181, 0.8887]], "relaxed_in": "r²SCAN", "starting_structure": "a calculated one from the Alexandria database"}, "ground_state": {"method": "r²SCAN", "program": "dft", "energy_above_hull_meV_per_atom": 85, "magnetic_order": "ferromagnetic", "kind_of_order_is_decided_in_this_method": false}, "notes_on_the_results": {"notes": ["The conductivity isn't settled, since in 2 of the first 2 pairs of displaced supercells the electrons settled with other magnetic moments than the crystal's at rest. The supercells have other k-points and another smearing than the ground state, which can change a metal's moments too.", "The remaining notes are on the crystal's structure and ground state.", "The magnetic order is undecided, since a rougher run with opposed spins, which are slight within the atomic spheres, ended near or below parallel spins and wasn't followed up.", "The ground state's Fermi level lies about 0.1 eV below a gap of about 1.9 eV, with 1 hole between them for every 19 atoms. The crystal's carriers and moments are those of holes in its anions' p bands. A functional without exact exchange spreads such holes too far, and so can a hybrid on the same symmetric structure. A real crystal would probably trap them, on single anions or in bonds between two, and not be a magnetic metal."]}, "run_times": {"this_calculation": ["Drawing of randomly displaced supercells: 2 s on 4 vCPUs (AMD EPYC).", "r²SCAN single point, 4 runs (spin-polarised): from 23 s (57 atoms, 3×3×3 k-mesh) to 3.0 min (95 atoms, 16 k-points) on 16 vCPUs, summing to 6.2 min.", "Together these used 1.7 vCPU-hours."]}}